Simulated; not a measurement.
{"formula": "Sr6CaHf(BO3)6", "space_group": "R-3", "property": "point defect", "of": {"defect": "Li on Sr's site"}, "method": {"name": "r²SCAN supercell at one k-point, searched from several starting structures in PBEsol, corrected for its size, and set against HSE06's band edges", "program": "VASP 6.6.1, with our DFT code for the band edges and the permittivity, and pydefect 0.10.1 for the correction", "known_error": "Twenty-four acceptors' levels were 0.26 eV from measured ones on average, and mostly too deep, and localised holes were up to 0.8 eV too deep; formation energies were 0.5 eV off for Schottky and Frenkel pairs, nearly all in halides, and a like calculation of neutral oxygen vacancies was 0.8 eV off."}, "notes": ["Charges from +1 to −1 were calculated, in a supercell of 128 atoms whose images lie 12.3 Å apart. There, at one mean-value k-point, away from Γ, VASP relaxed eight defect structures with PBEsol, and then, with r²SCAN, the best at each charge that the defect held. A relaxation stops, often at its first step in the second functional, once it is predicted to gain under 4 meV more in the first or 8 meV in the second, and that gain is counted. One that runs out of steps may have up to 50 meV left. The size correction (after Kumagai and Oba) uses a static permittivity of 11.5 to 11.7 by axis.", "The remaining notes are on the crystal's structure and ground state.", "The gap in r²SCAN is typically 20 to 30% too narrow, by our tests."], "caution": "Some of these results are doubtful; see the notes after them.", "values": {"host_band_gap_eV": 6.46, "stable_charges": [0, -1], "further_charges_may_be_stable": true, "transition_levels": [{"charges": "0/-1", "above_valence_band_eV": 1.65, "below_conduction_band_eV": 4.81, "kind": "hole localised at the defect"}], "formation_energy_with_fermi_level_at_valence_band_top_eV": {"0": 1.62, "-1": 3.28}, "formation_energy_with_fermi_level_in_mid_gap_eV": 0.05, "growth_for_these_energies": {"favours_the_defect": "most", "chemical_potentials_from_elements_at_0_K_eV": {"Li": -2.94, "Sr": -5.75}, "in_equilibrium_with": ["O₂ gas at 1000 K and 1 bar", "solid SrCaB₂O₅ (structure by analogy)", "solid SrHf(BO₃)₂ from OQMD", "solid LiSrBO₃ from the Materials Project"]}, "unpaired_electrons": {"0": 1, "-1": 0}, "capture_of_a_carrier": {"charge_before": 0, "captures": "electron", "zero_phonon_line_eV": 4.81, "relaxation_energy_eV": 1.42, "mean_phonon_energy_meV": 83, "huang_rhys_factor": 17.1, "classical_barrier_to_nonradiative_capture_eV": 2.03, "emission_peak_if_radiative_eV": 3.39, "emission_width_at_300_K_eV": 0.84}}, "structure": {"cell": {"a": 12.291, "c": 9.325}, "sites": [["Sr", "18f", 0.0362, 0.4666, 0.3128], ["Ca", "3a", 0, 0, 0], ["Hf", "3b", 0, 0, 0.5], ["B", "18f", 0.0597, 0.1961, 0.2376], ["O", "18f", 0.0068, 0.2641, 0.1906], ["O", "18f", 0.0345, 0.8669, 0.1538], ["O", "18f", 0.0437, 0.1587, 0.3825]], "relaxed_in": "r²SCAN", "starting_structure": "a calculated one from the Materials Cloud three-dimensional crystals database, as copied in the data set Massive Atomic Diversity"}, "ground_state": {"method": "r²SCAN", "program": "our DFT code", "energy_above_hull_meV_per_atom": 0, "magnetic_order": "none"}, "notes_on_the_results": {"notes": ["Aligned by the mean electrostatic potential, HSE06's valence-band top lies 0.84 eV below r²SCAN's, and its conduction-band bottom 0.32 eV above r²SCAN's, whose gap is 5.30 eV with the supercell's settings. These values leave out spin–orbit coupling, which narrows the ground state's gap by 0.03 eV. Unless it is said below, a deep level stays put while those edges move, so its depth changes by that edge's shift.", "At the level (0/−1) the hole is localised on a pair of O that were 2.40 Å apart. Its energy is taken from the orbital that it empties, in the distorted cell with that orbital filled, since r²SCAN would spread it out, and moves with the valence-band top from r²SCAN to HSE06. It isn't known whether the defect can turn positive, since no starting structure put a second hole into the first one's distortion.", "At a charge of −1, it has 3 O at 1.94 to 2.00 Å and 1 B at 2.95 Å, where Sr had 9 O at 2.48 to 2.91 Å and 2 B at 2.95 to 2.99 Å (of which 1 B is now 3.94 Å away and 6 O are now 3.03 to 3.77 Å away), and lies 0.9 Å off the site. At a charge of 0 the defect has the localised hole. It is shared by two O, which close from 2.40 to 2.20 Å and hold 57% and 35% of its orbital.", "At a charge of 0 the defect can capture an electron from the conduction-band bottom, which frees 4.81 eV. The atoms then move, by 3.3 amu^½ Å in mass-weighted distance, and give 1.42 eV to phonons, so the emission peaks at 3.39 eV. Of that relaxation, 0.39 eV is the correction for the cell's size, mostly for the ions' polarisation beyond it. The motion and its forces are only those within the cell. By the forces that set off that motion, the phonons' mean energy is 83 meV, and so the Huang–Rhys factor is 17. That makes the band 0.81 eV wide at half its height in the cold, and 0.84 eV at 300 K. The two states' parabolas cross 2.0 eV up, which is the classical barrier to capture without light. Any error in HSE06's gap passes into these energies. Stiff modes rule the phonons' mean energy, so the Huang–Rhys factor is a lower bound. The electron is taken from its band's edge, though by this method it first traps itself in this crystal, by 1.00 eV, which would lower the zero-phonon line by as much. In our tests in GaN, this method's emission peaks were 0.15 to 0.9 eV too low.", "By this method a hole also traps itself in the perfect crystal, by 1.06 eV, so no more than the rest of its depth binds it to the defect.", "O₂ is taken as no richer than at 1000 K and 1 bar, and all else is at 0 K. With the Fermi level less than 3.19 eV below the conduction-band bottom its energy is below zero, so it would form until it had pushed the Fermi level back.", "Only the nearest neighbours are listed, so longer bonds may be left out. HSE06 often makes so wide a gap too narrow, by a few tenths of an eV or, in the widest, by over 2 eV, so levels may lie further from one edge or both than is given, and one just inside the true gap may be missed. The edges' error also passes into the formation energies of charged states, and of those with a shallow or localised carrier."]}, "run_times": {"this_property": ["Our DFT code, HSE06 single point with band energies (32 atoms, 3×3×3 k-mesh, bands at 1 k-point): 1.8 min on 16 vCPUs (AMD EPYC).", "Our DFT code, r²SCAN single point with band energies (32 atoms, 54 k-points, bands at 4 k-points): 8 s on 16 vCPUs (AMD EPYC).", "Our DFT code, r²SCAN DFPT Γ-point phonons, permittivity and Born charges with their ground state (32 atoms, 3×3×3 k-mesh, further k-points of its own for the field's response): 65 s on 16 vCPUs (AMD EPYC).", "pydefect, finite-size charge corrections, 19 runs: 2 to 4 s each on 4 vCPUs, summing to 52 s.", "Its runs, timed or not, include those on the perfect crystal, and any on an element, but not those behind its hull of competing phases."]}}